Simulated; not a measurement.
{"formula": "PrRh3C", "space_group": "Pm-3m", "property": "Seebeck coefficient against doping and temperature", "of": {"carriers": "electrons"}, "method": {"name": "Boltzmann equation at a constant relaxation time, on HSE06's bands without spin–orbit coupling, as our own script fitted them to its levels and r²SCAN's", "program": "Our DFT code and BoltzTraP2 26.3.1", "known_error": "In our tests on five undoped semimetals at 300 K, it had the wrong sign in two, and missed the measured coefficients by 8 to 79 μV/K, while it gave another, Fe₂VAl, a false gap of about 1 eV. In later tests with our DFT code on ScAs and WSi₂, whose bands overlap by over 1 eV, it had the right signs, and missed their small coefficients by up to 7 μV/K. Our only test on a doped crystal whose bands overlap by over 0.1 eV in r²SCAN was Cu₃SbSe₄, which is really a semiconductor, and there it missed measured coefficients by up to 370 μV/K. Those tests were with spin–orbit coupling."}, "notes": ["Each mass is that of one parabolic band with as many electrons and the same conductivity or Seebeck coefficient. Those are of the electrons alone, and count the undoped crystal's own among them.", "While one sign of carrier conducts, the coefficient depends on how the relaxation time changes with energy, and not on its length. The second set of values has scattering in proportion to the density of states, which in doped crystals missed measurements by more, nearly always falling short, and sometimes had the wrong sign. Among undoped semimetals it had the measured sign in CoSi, NbP, NbAs, TaAs and ScAs, but on r²SCAN's bands not in Fe₂VAl.", "Doping only moves the Fermi level in the static crystal's bands, which is crude at 10²¹ per cm³. Phonon drag and polarons are left out, and whether the crystal can be so doped or so heated isn't calculated.", "The remaining notes are on the crystal's structure and ground state.", "Pr is calculated as trivalent, with its 4f electrons held in the core, so their moment and levels are left out. Its PAW file is pslibrary's, regenerated with an added f projector that was set by agreement with VASP."], "caution": "Some of these results are doubtful; see the notes after them.", "values": {"net_doping_per_cm3": [1e+18, 1e+19, 1e+20, 1e+21], "seebeck_coefficient_microvolt_per_K": {"300 K": [-5, -5, -5, -5], "600 K": [-8, -8, -8, -10], "900 K": [-7, -7, -8, -14]}, "seebeck_coefficient_with_scattering_by_density_of_states_microvolt_per_K": {"300 K": [4, 4, 5, 10], "600 K": [8, 8, 9, 16], "900 K": [13, 13, 14, 22]}, "conductivity_over_relaxation_time_1e18_per_ohm_m_s": {"300 K": [170, 170, 170, 190], "600 K": [170, 170, 170, 190], "900 K": [170, 170, 180, 190]}, "undoped_seebeck_coefficient_microvolt_per_K": {"300 K": -5, "600 K": -8, "900 K": -7}, "undoped_seebeck_coefficient_with_scattering_by_density_of_states_microvolt_per_K": {"300 K": 4, "600 K": 8, "900 K": 13}, "undoped_conductivity_over_relaxation_time_1e18_per_ohm_m_s": {"300 K": 170, "600 K": 170, "900 K": 170}, "undoped_carriers_of_each_sign_per_cm3": {"300 K": 1.4e+21, "600 K": 1.4e+21, "900 K": 1.5e+21}, "fermi_level_above_the_conduction_band_bottom_eV": {"300 K": [0.39, 0.39, 0.4, 0.51], "600 K": [0.39, 0.39, 0.4, 0.5], "900 K": [0.38, 0.38, 0.39, 0.49]}, "conductivity_mass_in_electron_masses": {"300 K": [0.71, 0.71, 0.71, 0.77], "600 K": [0.72, 0.72, 0.73, 0.79], "900 K": [0.75, 0.75, 0.76, 0.81]}, "seebeck_mass_in_electron_masses": {"300 K": [1.1, 1.1, 1.1, 1.1], "600 K": [1.1, 1.1, 1.1, 1.1], "900 K": [1.2, 1.2, 1.2, 1.2]}, "highest_power_factor_over_relaxation_time_1e10_W_per_m_K2_s": {"300 K": 0.49, "600 K": 1.9, "900 K": 3.5}, "doping_at_that_power_factor_per_cm3": {"300 K": 7e+20, "600 K": 1e+21, "900 K": 1e+21}, "seebeck_coefficient_at_that_power_factor_microvolt_per_K": {"300 K": -5, "600 K": -10, "900 K": -14}, "overlap_of_these_bands_eV": 2.16}, "structure": {"cell": {"a": 4.219}, "sites": [["Pr", "1a", 0, 0, 0], ["Rh", "3c", 0, 0.5, 0.5], ["C", "1b", 0.5, 0.5, 0.5]], "relaxed_in": "r²SCAN", "starting_structure": "a calculated one from the Materials Project"}, "ground_state": {"method": "r²SCAN", "program": "our DFT code", "energy_above_hull_meV_per_atom": 12, "magnetic_order_without_4f_moments": "none"}, "notes_on_the_results": {"notes": ["The bands are r²SCAN's, corrected by a fit to HSE06's own levels at 78 k-points. Near the edges the fit misses a point that is left out of it by about 11 meV, on average.", "The bands have an overlap of 2.16 eV, against an overlap of 1.64 eV in r²SCAN. A narrow gap or an overlap can change much with the method, and these results with it. The 4f electrons of Pr are held in the core. That leaves out their moments, which would scatter the carriers, and their levels, which may lie in the gap and trap them.", "Within 0.3 eV of their bottom, the conduction bands have minima at Γ (one valley, shared by 2 bands).", "These bands leave out spin–orbit coupling, which our DFT code can't give with the PAW files that we made to hold 4f in the core. It would change the coefficient wherever it splits or moves a band's edge, and may well split the electrons', which several bands share. In VASP's r²SCAN, the bands have an overlap of 1.57 eV with it, and an overlap of 1.64 eV without.", "BoltzTraP2 interpolated the bands from 643 k-points that symmetry leaves distinct, and misses further points in and around the overlap by about 3 meV.", "If the real crystal has a gap, even HSE06 may leave it too narrow or closed, since the structure was relaxed without one, which can move the bonds that set it.", "The undoped crystal's own electrons and holes change the coefficient by 10 μV/K or more up to 10²¹ per cm³ at 300 K, up to 10²¹ at 600 K and up to 10²¹ at 900 K, and the second set's often at heavier doping and lower temperature too. Those values hang on the overlap, and on giving electrons and holes the same relaxation time.", "The undoped values hang on the overlap, and the coefficient above all on the assumption that electrons and holes have the same relaxation time. At 300, 600 and 900 K the two sets disagree even in its sign, so the bands alone don't settle it.", "The highest power factor is sought among the dopings of 10¹⁷ to 10²¹ per cm³ that give the coefficient the carriers' own sign, and leave the Fermi level within 0.5 eV of the overlap. At 600 and 900 K it is still rising at one of those limits. At 300, 600 and 900 K its coefficient is under 100 μV/K in size, so the carriers' own conduction of heat would leave a poor thermoelectric."]}, "run_times": {"this_property": ["Our DFT code, r²SCAN single point with band energies, 8 runs (5 atoms, 686 k-points): from 5 s (bands at 8 k-points) to 13 s (bands at 244 k-points) on 4 vCPUs (AMD EPYC), summing to 63 s.", "Gaussian-process model of a hybrid's correction to the bands, 4 runs: 2 s each on 4 vCPUs (AMD EPYC), summing to 8 s.", "Our DFT code, HSE06 single point with band energies, 3 runs (5 atoms, 5×5×5 k-mesh, light settings): from 72 s (bands at 20 k-points) to 3.1 min (bands at 28 k-points) on 16 vCPUs (AMD EPYC), summing to 6.5 min.", "BoltzTraP2, band interpolation and Boltzmann transport (5 atoms, 10 bands, 643 irreducible k-points): 29 s on 4 vCPUs (AMD EPYC).", "BoltzTraP2, band interpolation and search for valleys (5 atoms, 10 bands, 643 irreducible k-points): 22 s on 4 vCPUs (AMD EPYC).", "Together these used 1.9 vCPU-hours."]}}